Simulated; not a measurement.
{"formula": "Ba2NiIrO6", "space_group": "Fm-3m", "property": "effective masses", "method": {"name": "r²SCAN+U without spin–orbit coupling or phonons, as the bare bands' conductivity masses, averaged over each edge's carriers at 300 K", "program": "The DFT code and BoltzTraP2 26.3.1"}, "notes": ["The distance to the next band is the least at one k-point, among the states within 0.1 eV of the edge.", "The masses are averaged over magnetic domains.", "Spin–orbit coupling on its heavy atoms can change the masses markedly.", "The moments are held in their order, which a real crystal may have lost at 300 K. Another order, even of nearly the same energy, can halve or double a heavy mass.", "The magnetic cell is 4 times as large as the crystal's primitive cell. That folds the bands, so the next band can be the same one, brought from another wavevector.", "These masses can depend strongly on the U, and with the same U two codes differed by a quarter in one of our tests. Real carriers in such a crystal may hop as small polarons, which are left out.", "The remaining notes are on the crystal's structure and ground state.", "With spin–orbit coupling a gap in r²SCAN+U is usually too narrow, so it needn't be nearer the real one than the gap without.", "The magnetic orders were compared without spin–orbit coupling, which is strong on Ir, and can change which is lowest.", "r²SCAN+U can choose the wrong magnetic order, or give one to a crystal that really has none."], "caution": "Some of these results are doubtful; see the notes after them.", "structure": {"cell": {"a": 8.056}, "sites": [["Ba", "8c", 0.25, 0.25, 0.25], ["Ni", "4a", 0, 0, 0], ["Ir", "4b", 0.5, 0.5, 0.5], ["O", "24e", 0.2591, 0, 0]], "relaxed_in": "r²SCAN+U (U = 2.4 eV on Ni)", "starting_structure": "a calculated one from the Alexandria database"}, "values": {"electron_mass_mₑ": 3.0, "electron_density_of_states_mass_mₑ": 4.8, "effective_density_of_conduction_states_at_300_K_per_cm3": 2.6e+20, "distance_to_the_next_conduction_band_of_its_spin_eV": 0.0, "hole_mass_mₑ": 6.8, "hole_density_of_states_mass_mₑ": 9.1, "effective_density_of_valence_states_at_300_K_per_cm3": 6.9e+20, "distance_to_the_next_valence_band_of_its_spin_eV": 0.0}, "ground_state": {"method": "r²SCAN+U", "program": "dft", "energy_above_hull_meV_per_atom": 0, "magnetic_order": "antiferromagnetic"}, "notes_on_the_results": {"notes": ["The gap of these bands, 0.79 eV, is well under HSE06's, 1.94, but HSE06 can overstate the gaps of such compounds, so either may be the nearer.", "The remaining notes are on the crystal's structure and ground state.", "In its magnetic order, a distortion shifts atoms by up to 0.01 Å, which is averaged out in the structure that is given.", "The ground state's band edges weren't searched for again with spin–orbit coupling, so its gap with that may be too wide.", "The crystal has moments on Ir, which has no U, and in our tests on such compounds the gap in r²SCAN+U was typically a third of HSE06's."], "on_the_method": {"known_error": "We have no test on magnets or on bands as narrow as its holes', whose masses depend strongly on the functional and the U, and whose real carriers often hop as small polarons."}}, "run_times": {"this_property": ["r²SCAN+U single point with band energies, 9 runs (40 atoms, 108 k-points, spin-polarised): from 51 s (bands at 19 k-points) to 3.8 min (bands at 250 k-points) on 16 vCPUs (AMD EPYC), summing to 20 min.", "BoltzTraP2, band interpolation and Boltzmann transport (40 atoms, 24 bands, 435 irreducible k-points): 14 s on 4 vCPUs (AMD EPYC).", "Together these used 5.2 vCPU-hours."]}}